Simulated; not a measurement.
{"material": "amorphous Al₄₈Ge₄₀Zr₁₂ oxide", "family": "optical oxide films and glasses", "design": {"base": "Al", "second": "Zr", "second_percent": 12, "third": "Ge", "third_percent": 40, "fourth": null, "fourth_percent": 0}, "nominal_atomic_percent": {"Al": 17.39, "Ge": 14.49, "O": 63.77, "Zr": 4.35}, "method": "One cell of this glass, which learned potentials quenched from the melt and DFT then relaxed. One cell's values scatter about the glass's. Springs kept the hot anions from pairing. So fast a quench leaves more disorder than a real glass has, and the composition may really crystallise or unmix. VASP then calculated the cells in r²SCAN+rVV10 at one k-point, without spin. A learned potential proposes how the ions follow a strain or a field, and directions in which it slides are pinned. That can leave one cell's modulus a fifth too high. The moduli are Voigt's averages, an upper bound. Neighbours are counted within 1.32 times the cation's usual distance to its three nearest anions, and their means are over the cations. The mean bond length averages each kind of bond's median. The formation energy is from the elements' crystals and molecules, with no correction. The electrons' responses are plain r²SCAN's. The spectrum is of independent electrons on a finer mesh, with the empty bands raised by HSE06's shift. Tauc's line is fitted where α is 30,000 to 200,000 per cm, and no gap is given where it ends well below the cells' lowest transitions. The index is at 633 nm, from ε∞ in a finite field, with that spectrum's dispersion.", "check_against_measurements": {"summary": "Against measurements on dense films and bulk glasses of oxides and oxynitrides, this method's mean error, and its root-mean-square error in a change, were: density 1% low and 5% (45 cases); Young's modulus 18% low and 21% (29 cases); index 1% high and 3% (34 cases); dielectric constant κ 3% low and 37% (76 cases); Tauc gap 13% low and 23% (31 cases, and 1 with no value). Over amorphous materials of all sorts, they were 1% high and 2% for 50 bond lengths, and 1% high and 13% for 53 coordination numbers. No formation energy or thermal conductivity was compared.", "properties": {"density": {"bar": "met", "least_change_taken_as_resolved": "12%"}, "Young's modulus": {"bar": "missed, with an error in a change of 21% (23% among films), against a bar of 11% and 64% for predicting no change", "least_change_taken_as_resolved": "26%"}, "refractive index": {"bar": "missed, with an error in a change of 4.1% among films, against a bar of 3.5% and 19% for predicting no change", "least_change_taken_as_resolved": "7%"}, "dielectric constant κ": {"bar": "missed, with an error in a change of 37% (45% among films), against a bar of 15% and 90% for predicting no change", "least_change_taken_as_resolved": "57%"}, "Tauc gap": {"bar": "missed, with an error in a change of 23%, against a bar of 9% and 39% for predicting no change", "least_change_taken_as_resolved": "26%"}, "mean bond length": {"bar": "missed, with an error in a change of 2.7% among films, against a bar of 2% and 22% for predicting no change", "least_change_taken_as_resolved": "4%"}, "mean coordination number": {"bar": "missed, with an error in a change of 13% (15% among films), against a bar of 10% and 69% for predicting no change", "least_change_taken_as_resolved": "17%"}}}, "atoms_in_the_cell": {"Al": 18, "Ge": 15, "O": 65, "Zr": 4}, "density_g_per_cm3": 4.03, "youngs_modulus_gpa": 132.335, "mean_coordination": 4.757, "mean_bond_length_angstrom": 1.848, "formation_energy_ev_per_atom": -2.603, "bulk_modulus_gpa": 103.836, "shear_modulus_gpa": 51.389, "failures": [], "structure_from_the_learned_potential": {"cubic_cell_side_angstrom": 10.732, "positions_angstrom": {"Al": [[2.396, 4.226, 8.723], [7.618, 7.235, 4.145], [1.66, 10.227, 10.54], [2.887, 1.281, 8.047], [8.384, 7.077, 9.587], [3.263, 7.151, 10.105], [8.872, 10.166, 3.243], [4.312, 0.309, 3.675], [3.86, 3.469, 3.66], [5.895, 6.677, 1.03], [10.103, 4.074, 10.282], [4.369, 4.265, 0.573], [1.716, 3.931, 1.047], [6.659, 8.907, 2.478], [9.12, 9.524, 0.144], [10.534, 1.323, 1.299], [1.28, 10.448, 3.178], [8.539, 1.891, 10.084]], "Ge": [[9.87, 1.799, 4.461], [2.234, 9.516, 5.905], [8.219, 10.613, 6.534], [5.445, 1.526, 9.568], [3.778, 6.77, 7.433], [4.709, 8.012, 4.678], [4.413, 9.894, 0.705], [7.463, 3.883, 1.653], [6.643, 2.438, 4.057], [6.739, 5.915, 6.626], [0.408, 6.934, 0.676], [10.376, 5.729, 8.024], [0.046, 9.073, 8.162], [2.39, 5.903, 4.917], [0.274, 7.759, 3.693]], "O": [[7.029, 2.346, 2.332], [8.527, 3.396, 0.34], [9.45, 0.615, 0.121], [7.28, 7.094, 7.858], [5.531, 8.627, 1.092], [1.504, 7.111, 10.096], [10.44, 2.192, 6.188], [6.21, 7.453, 5.32], [2.32, 2.926, 7.498], [4.174, 0.377, 1.884], [6.693, 7.1, 2.603], [1.182, 0.178, 1.444], [2.243, 6.311, 6.608], [6.844, 9.687, 7.073], [10.053, 7.451, 8.092], [5.514, 3.767, 4.099], [7.246, 4.365, 7.303], [4.207, 6.192, 0.53], [6.052, 4.826, 1.229], [5.128, 9.297, 3.575], [9.755, 10.117, 7.247], [0.416, 2.803, 0.646], [7.129, 1.262, 9.463], [8.577, 4.77, 2.635], [8.835, 0.275, 4.886], [6.793, 7.003, 10.3], [8.179, 8.989, 9.483], [2.223, 0.71, 9.505], [1.682, 9.069, 7.601], [5.191, 10.444, 9.945], [9.53, 1.161, 2.748], [5.146, 2.775, 10.705], [4.956, 5.757, 6.653], [3.329, 1.851, 4.111], [3.221, 3.952, 2.07], [0.707, 4.668, 8.922], [3.315, 5.727, 8.797], [2.789, 3.887, 10.395], [9.192, 5.47, 9.379], [2.429, 0.528, 6.461], [2.75, 9.992, 4.107], [9.418, 7.019, 3.812], [9.54, 7.617, 0.332], [5.89, 0.917, 4.36], [4.326, 7.925, 8.723], [0.137, 3.335, 4.033], [0.138, 9.519, 9.887], [2.749, 4.187, 4.865], [10.019, 4.93, 6.532], [1.047, 8.364, 5.185], [1.127, 7.602, 2.123], [10.518, 9.451, 3.194], [8.303, 2.94, 4.755], [0.823, 5.979, 4.151], [3.624, 6.771, 4.014], [2.971, 9.026, 0.168], [4.588, 1.581, 8.093], [0.783, 0.923, 4.332], [7.737, 9.004, 3.937], [8.091, 9.712, 1.632], [7.765, 1.472, 6.973], [9.577, 2.807, 8.986], [7.82, 5.756, 5.178], [3.791, 8.521, 6.144], [0.343, 5.16, 0.865]], "Zr": [[9.589, 4.946, 4.307], [8.755, 3.112, 7.151], [6.324, 8.778, 8.736], [1.74, 2.372, 5.493]]}}, "structure_relaxed_by_dft": {"cubic_cell_side_angstrom": 10.708, "positions_angstrom": {"Al": [[2.402, 4.22, 8.706], [7.6, 7.211, 4.137], [1.659, 10.203, 10.517], [2.894, 1.282, 8.026], [8.362, 7.058, 9.538], [3.245, 7.146, 10.083], [8.854, 10.147, 3.235], [4.304, 0.309, 3.673], [3.858, 3.459, 3.66], [5.877, 6.669, 1.026], [10.094, 4.061, 10.256], [4.364, 4.266, 0.575], [1.72, 3.923, 1.056], [6.641, 8.895, 2.475], [9.096, 9.498, 0.149], [10.519, 1.324, 1.302], [1.291, 10.42, 3.172], [8.532, 1.878, 10.062]], "Ge": [[9.858, 1.794, 4.455], [2.218, 9.491, 5.895], [8.174, 10.576, 6.504], [5.442, 1.536, 9.534], [3.753, 6.777, 7.412], [4.7, 7.986, 4.66], [4.399, 9.884, 0.7], [7.449, 3.872, 1.651], [6.635, 2.433, 4.072], [6.712, 5.894, 6.612], [0.406, 6.926, 0.662], [10.365, 5.715, 8.001], [0.036, 9.053, 8.15], [2.377, 5.885, 4.907], [0.27, 7.739, 3.674]], "O": [[7.009, 2.335, 2.339], [8.514, 3.381, 0.334], [9.433, 0.608, 0.134], [7.27, 7.074, 7.843], [5.526, 8.616, 1.074], [1.487, 7.11, 10.042], [10.422, 2.182, 6.188], [6.197, 7.43, 5.316], [2.319, 2.923, 7.485], [4.164, 0.391, 1.883], [6.664, 7.088, 2.601], [1.188, 0.177, 1.442], [2.206, 6.288, 6.599], [6.798, 9.654, 7.05], [10.002, 7.436, 8.078], [5.507, 3.766, 4.114], [7.214, 4.344, 7.309], [4.19, 6.187, 0.532], [6.039, 4.824, 1.232], [5.118, 9.28, 3.562], [9.721, 10.102, 7.231], [0.427, 2.796, 0.645], [7.126, 1.255, 9.427], [8.57, 4.77, 2.613], [8.819, 0.275, 4.87], [6.779, 6.995, 10.276], [8.165, 8.983, 9.455], [2.253, 0.698, 9.487], [1.675, 9.031, 7.59], [5.174, 10.434, 9.912], [9.515, 1.163, 2.741], [5.165, 2.788, 10.678], [4.925, 5.736, 6.645], [3.326, 1.839, 4.097], [3.22, 3.951, 2.075], [0.713, 4.646, 8.903], [3.301, 5.729, 8.779], [2.791, 3.881, 10.377], [9.18, 5.452, 9.358], [2.429, 0.523, 6.451], [2.752, 9.954, 4.104], [9.39, 6.999, 3.804], [9.507, 7.601, 0.335], [5.882, 0.903, 4.365], [4.306, 7.929, 8.717], [0.151, 3.324, 4.01], [0.134, 9.504, 9.876], [2.745, 4.171, 4.862], [10.001, 4.906, 6.51], [1.021, 8.351, 5.176], [1.143, 7.59, 2.108], [10.496, 9.43, 3.169], [8.297, 2.947, 4.754], [0.818, 5.961, 4.125], [3.61, 6.749, 3.993], [2.958, 8.999, 0.17], [4.593, 1.606, 8.05], [0.79, 0.905, 4.332], [7.723, 8.983, 3.939], [8.063, 9.696, 1.631], [7.712, 1.467, 6.935], [9.569, 2.783, 8.963], [7.799, 5.727, 5.166], [3.775, 8.481, 6.137], [0.351, 5.151, 0.858]], "Zr": [[9.572, 4.934, 4.3], [8.723, 3.092, 7.139], [6.3, 8.757, 8.735], [1.732, 2.369, 5.49]]}}, "run_times": ["melt and quench on the learned potential PET-MAD-S 1.6 (with VASP's single points, to correct its pressure), 2 runs (102 atoms): 3,239 to 5,286 s each on 4 vCPUs (AMD EPYC, Intel Xeon).", "r²SCAN+rVV10 relaxation in VASP, 6 runs (97 to 102 atoms): 361 to 1,007 s each on 16 vCPUs (AMD EPYC, Intel Xeon).", "r²SCAN response to a field in VASP, 4 runs (97 to 102 atoms): 845 to 1,691 s each on 16 vCPUs (AMD EPYC, Intel Xeon).", "r²SCAN+rVV10 force constants in VASP, 4 runs (97 to 102 atoms): 669 to 1,061 s each on 16 vCPUs (AMD EPYC, Intel Xeon).", "r²SCAN+rVV10 elastic constants in VASP, 6 runs (97 to 102 atoms): 1,108 to 1,822 s each on 16 vCPUs (AMD EPYC, Intel Xeon).", "HSE06 levels in VASP, 4 runs (97 to 102 atoms): 188 to 318 s each on 16 vCPUs (AMD EPYC).", "r²SCAN optical spectrum in VASP, 4 runs (97 to 102 atoms): 553 to 968 s each on 16 vCPUs (AMD EPYC).", "melt and quench on the learned potential PET-MAD-S 1.6, 4 runs (97 to 102 atoms): 5,227 to 5,535 s each on 4 vCPUs (AMD EPYC)."]}